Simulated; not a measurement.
{"formula": "Sc5Cr2C7", "space_group": "Cmmm", "property": "magnetic moments under pressure", "method": {"name": "r²SCAN, from cells of slightly less and more volume with the shape and atoms relaxed, at 0 K", "program": "dft", "known_error": "In our tests of r²SCAN on three strongly magnetic metals, the net moment's fall with pressure was within 12% of the measured one in two of them, but three times too small in YFe₂, and in 29 crystals whose d ln m/d ln V was 1 or more, another meta-GGA found no magnetic order in half, and typically differed by a factor of two in the rest."}, "notes": ["The remaining notes are on the crystal's structure and ground state.", "r²SCAN puts the magnetic metals Cr, Fe and Co too low in energy beside many of their compounds, so one that has been made can seem unstable, most of all where that element is among its competing phases.", "r²SCAN can give a metal moments that are too large, or that the real one lacks, and can choose the wrong order."], "structure": {"cell": {"a": 7.55, "b": 13.61, "c": 3.2}, "sites": [["Sc", "2a", 0, 0, 0], ["Sc", "8q", 0.2097, 0.3703, 0.5], ["Cr", "4i", 0, 0.2119, 0], ["C", "2b", 0.5, 0, 0], ["C", "4e", 0.25, 0.25, 0], ["C", "4g", 0.3225, 0, 0], ["C", "4j", 0, 0.1226, 0.5]], "relaxed_in": "r²SCAN", "starting_structure": "a guess, made by putting other elements into another crystal's structure, and relaxing or resizing it with learned potentials"}, "values": {"log_moment_slope_with_log_volume": 4.85, "hydrostatic_bulk_modulus_GPa": 153}, "ground_state": {"method": "r²SCAN", "program": "dft", "energy_above_hull_meV_per_atom": 19, "magnetic_order": "antiferromagnetic"}, "notes_on_the_results": {"notes": ["With 2% less and more volume (steps of 0.02 in ln V), and the shape and atoms relaxed, in the same magnetic order, the pressure changes by +3.21 and −2.92 GPa, which is a bulk modulus of 153 GPa. Each 1% of volume changes a by 0.31%, b by 0.31% and c by 0.37%.", "The integral of the spin density's size, which is 0.21 μB per atom, changes by −9.66% when squeezed and by +9.74% when stretched, so d ln m/d ln V is 4.85."]}, "run_times": {"this_property": ["r²SCAN relaxation in a fixed cell, 6 runs (28 atoms, 256 k-points, spin-polarised): from 50 s (2 steps) to 1.8 min (5 steps) on 16 vCPUs (AMD EPYC), summing to 8.1 min."]}}